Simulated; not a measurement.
{"material": "amorphous As₂₇Ge₂₁Si₁₈Se₃₄", "family": "selector and phase-change alloys", "design": {"base": "Se", "second": "As", "second_percent": 27, "third": "Si", "third_percent": 18, "fourth": "Ge", "fourth_percent": 21}, "nominal_atomic_percent": {"As": 27.0, "Ge": 21.0, "Se": 34.0, "Si": 18.0}, "method": "One cell of this glass, which learned potentials quenched from the melt and DFT then relaxed. One cell's values scatter about the glass's. The melts were cooled under a load, which was chosen to bring six trial glasses near their measured densities. So fast a quench leaves more disorder than a real glass has, and the composition may really crystallise or unmix. VASP then calculated the cells in r²SCAN+rVV10 at one k-point, without spin. A cell counts as relaxed if no force is over 0.15 eV/Å. A learned potential proposes how the ions follow a strain or a field, and directions in which it slides are pinned. That can leave one cell's modulus a fifth too high. The moduli are Voigt's averages, an upper bound. Neighbours are counted within 0.4 Å of the sum of their covalent radii but not across four-membered rings, and their means are over the atoms. The mean bond length averages each kind of bond's median. The formation energy is from the elements' crystals and molecules, whose runs had their own cutoff and k-meshes, with no correction. The electrons' responses are plain r²SCAN's. The spectrum is of independent electrons on a finer mesh, with the empty bands raised by HSE06's shift. Tauc's line is fitted where α is 100,000 to 400,000 per cm. The index is at 1550 nm, from that spectrum alone. The index leaves out the defects' absorption, below the Tauc gap or under 0.25 eV in r²SCAN. A nearly gapless cell's index can be a fifth from the others'.", "check_against_measurements": {"summary": "Against measurements on chalcogenide films and glasses, this method's mean error, and its root-mean-square error in a change, were: density 3% low and 4% (32 cases, and 1 with no value); Young's modulus 14% low and 20% (32 cases); index 7% high and 11% (18 cases); dielectric constant κ 4% high and 24% (8 cases, and 2 with no value); Tauc gap 22% low and 29% (27 cases). Over amorphous materials of all sorts, they were 1% high and 2% for 50 bond lengths, and 1% high and 13% for 53 coordination numbers. Between like materials the Tauc gap did no better than predicting no change. There were too few cases to judge dielectric constant κ. No formation energy or thermal conductivity was compared.", "properties": {"density": {"bar": "met", "least_change_taken_as_resolved": "10%"}, "Young's modulus": {"bar": "missed, with an error in a change of 20%, against a bar of 13% and 44% for predicting no change", "least_change_taken_as_resolved": "22%"}, "refractive index": {"bar": "missed, with an error in a change of 11%, against a bar of 3.5% and 22% for predicting no change", "least_change_taken_as_resolved": "13%"}, "mean bond length": {"bar": "missed, with an error in a change of 2.7% among films, against a bar of 2% and 22% for predicting no change", "least_change_taken_as_resolved": "4%"}, "mean coordination number": {"bar": "missed, with an error in a change of 13% (15% among films), against a bar of 10% and 69% for predicting no change", "least_change_taken_as_resolved": "17%"}}, "failed": {"Tauc gap, between like materials": "an error in a change of 29%, against a bar of 9% and 24% for predicting no change"}}, "atoms_in_the_cell": {"As": 28, "Ge": 21, "Se": 34, "Si": 18}, "density_g_per_cm3": 4.279, "youngs_modulus_gpa": 27.368, "mean_coordination": 3.03, "mean_bond_length_angstrom": 2.416, "formation_energy_ev_per_atom": -0.11, "bulk_modulus_gpa": 18.429, "shear_modulus_gpa": 10.926, "failures": [], "structure_from_the_learned_potential": {"cubic_cell_side_angstrom": 13.83, "positions_angstrom": {"As": [[10.449, 1.271, 12.318], [3.371, 1.813, 3.966], [13.009, 7.455, 4.604], [7.819, 4.502, 6.426], [9.228, 4.465, 10.437], [1.32, 6.282, 4.236], [13.407, 9.465, 3.183], [5.361, 1.404, 5.516], [12.597, 13.09, 10.87], [13.442, 0.631, 4.943], [9.843, 11.299, 10.679], [10.241, 8.62, 1.752], [11.272, 7.557, 11.65], [4.815, 7.293, 5.985], [5.587, 2.157, 1.522], [0.641, 2.1, 8.817], [0.822, 12.008, 7.995], [8.209, 7.634, 9.492], [5.598, 9.677, 0.349], [6.275, 4.461, 0.981], [9.47, 10.414, 0.312], [8.191, 3.906, 4.06], [1.475, 2.254, 5.523], [4.378, 5.152, 4.764], [7.63, 3.665, 12.104], [1.136, 13.224, 11.637], [13.282, 11.005, 9.777], [4.065, 8.644, 4.02]], "Ge": [[4.634, 11.527, 12.335], [0.019, 3.047, 11.016], [7.202, 6.867, 5.722], [1.361, 6.546, 1.789], [10.668, 8.131, 9.312], [12.566, 8.613, 1.018], [12.654, 13.157, 6.99], [3.883, 8.006, 13.5], [11.148, 11.162, 6.455], [3.563, 9.309, 9.591], [7.91, 9.711, 10.729], [11.282, 3.126, 10.931], [6.13, 8.972, 2.726], [2.083, 2.047, 1.063], [0.594, 1.482, 12.864], [11.636, 2.445, 2.052], [12.204, 1.015, 0.136], [6.894, 1.868, 3.632], [13.428, 12.526, 3.067], [4.38, 5.364, 13.177], [7.698, 9.113, 13.113]], "Se": [[10.792, 2.159, 8.777], [8.398, 0.229, 2.715], [4.214, 6.902, 9.88], [8.887, 12.185, 6.534], [5.821, 10.794, 10.212], [11.581, 6.307, 8.029], [3.752, 13.66, 8.437], [13.02, 10.177, 13.098], [7.712, 10.632, 3.424], [5.014, 12.347, 3.033], [12.196, 4.19, 5.197], [0.664, 8.012, 9.938], [1.376, 5.444, 7.673], [7.902, 6.765, 13.382], [7.524, 6.999, 3.238], [11.081, 10.071, 3.552], [2.863, 9.687, 11.974], [13.188, 6.384, 0.54], [2.961, 4.887, 1.289], [0.082, 3.392, 2.032], [1.609, 13.266, 1.699], [11.7, 12.893, 1.392], [8.732, 8.573, 6.364], [7.285, 13.541, 12.809], [7.116, 1.0, 9.215], [0.064, 8.804, 6.43], [10.18, 4.174, 1.185], [2.298, 11.888, 5.131], [1.667, 4.772, 11.473], [5.615, 10.962, 6.627], [2.239, 8.701, 1.318], [4.514, 1.855, 11.492], [9.861, 1.338, 5.604], [4.447, 3.65, 8.324]], "Si": [[12.541, 0.748, 8.895], [0.427, 4.037, 4.258], [1.645, 0.014, 9.373], [6.261, 5.041, 3.221], [4.34, 10.919, 4.732], [7.687, 10.5, 5.718], [5.551, 3.682, 6.284], [11.15, 10.466, 8.83], [13.696, 7.141, 7.971], [2.068, 6.191, 9.733], [9.129, 6.617, 11.442], [11.56, 2.073, 4.507], [10.873, 9.825, 12.32], [9.113, 2.675, 13.654], [4.909, 1.599, 9.261], [3.017, 13.332, 3.502], [7.617, 1.152, 0.777], [6.802, 1.504, 11.425]]}}, "structure_relaxed_by_dft": {"cubic_cell_side_angstrom": 13.828, "positions_angstrom": {"As": [[10.432, 1.281, 12.312], [3.4, 1.818, 3.997], [12.989, 7.505, 4.618], [7.834, 4.492, 6.372], [9.219, 4.473, 10.411], [1.296, 6.288, 4.239], [13.379, 9.473, 3.136], [5.394, 1.382, 5.554], [12.583, 13.131, 10.893], [13.507, 0.645, 4.955], [9.84, 11.314, 10.634], [10.199, 8.6, 1.737], [11.234, 7.566, 11.623], [4.827, 7.28, 6.025], [5.534, 2.031, 1.535], [0.66, 2.133, 8.839], [0.82, 11.992, 8.032], [8.186, 7.669, 9.452], [5.607, 9.672, 0.381], [6.236, 4.345, 0.962], [9.432, 10.414, 0.305], [8.175, 3.896, 3.996], [1.487, 2.301, 5.56], [4.36, 5.146, 4.808], [7.609, 3.652, 12.076], [1.117, 13.25, 11.667], [13.31, 11.018, 9.847], [4.092, 8.586, 3.992]], "Ge": [[4.604, 11.597, 12.435], [0.053, 3.106, 11.029], [7.201, 6.859, 5.673], [1.346, 6.532, 1.787], [10.66, 8.16, 9.265], [12.534, 8.601, 0.979], [12.702, 13.188, 7.006], [3.889, 7.994, 13.507], [11.177, 11.228, 6.426], [3.57, 9.416, 9.599], [7.883, 9.75, 10.709], [11.272, 3.155, 10.922], [6.166, 9.004, 2.746], [2.088, 2.026, 1.095], [0.604, 1.517, 12.88], [11.622, 2.377, 2.058], [12.212, 0.987, 0.113], [6.914, 1.831, 3.635], [13.396, 12.492, 3.08], [4.348, 5.322, 13.171], [7.685, 9.105, 13.086]], "Se": [[10.776, 2.166, 8.774], [8.504, 0.27, 2.674], [4.245, 6.993, 9.898], [8.841, 12.117, 6.753], [5.805, 10.908, 10.233], [11.608, 6.303, 8.02], [3.718, 13.644, 8.463], [12.993, 10.168, 13.037], [7.74, 10.652, 3.479], [5.011, 12.335, 3.012], [12.149, 4.187, 5.14], [0.647, 8.005, 9.967], [1.416, 5.473, 7.682], [7.861, 6.734, 13.328], [7.491, 6.96, 3.142], [11.035, 10.055, 3.534], [2.856, 9.734, 12.007], [13.183, 6.38, 0.502], [2.963, 4.883, 1.337], [0.058, 3.367, 2.033], [1.591, 13.258, 1.711], [11.716, 12.834, 1.353], [8.796, 8.509, 6.286], [7.323, 13.505, 12.787], [7.096, 1.032, 9.193], [0.112, 8.84, 6.441], [10.212, 4.154, 1.15], [2.32, 11.885, 5.153], [1.828, 4.747, 11.456], [5.599, 10.863, 6.618], [2.247, 8.7, 1.341], [4.501, 1.794, 11.526], [9.842, 1.262, 5.572], [4.464, 3.684, 8.356]], "Si": [[12.545, 0.788, 8.899], [0.406, 4.042, 4.241], [1.619, 0.026, 9.407], [6.205, 5.004, 3.195], [4.337, 10.886, 4.696], [7.714, 10.466, 5.778], [5.554, 3.68, 6.301], [11.199, 10.507, 8.792], [13.716, 7.168, 7.972], [2.106, 6.233, 9.746], [9.103, 6.62, 11.4], [11.565, 2.037, 4.521], [10.836, 9.841, 12.293], [9.087, 2.684, 13.639], [4.874, 1.603, 9.266], [3.011, 13.334, 3.514], [7.602, 1.141, 0.766], [6.798, 1.475, 11.417]]}}, "run_times": ["melt and quench on a learned NEP in LAMMPS, and an anneal on PET-MAD-S 1.6, 6 runs (96 to 101 atoms): 1,351 to 1,449 s each on 4 vCPUs (AMD EPYC).", "r²SCAN+rVV10 relaxation in VASP, 6 runs (96 to 101 atoms): 312 to 866 s each on 16 vCPUs (AMD EPYC, Intel Xeon).", "r²SCAN response to a field in VASP, 3 runs (96 to 99 atoms): 1,369 to 2,503 s each on 16 vCPUs (AMD EPYC, Intel Xeon).", "r²SCAN+rVV10 force constants in VASP, 3 runs (96 to 99 atoms): 321 to 410 s each on 16 vCPUs (Intel Xeon).", "r²SCAN+rVV10 elastic constants in VASP, 6 runs (96 to 101 atoms): 550 to 1,162 s each on 16 vCPUs (AMD EPYC, Intel Xeon).", "HSE06 levels in VASP, 4 runs (96 to 101 atoms): 120 to 299 s each on 16 vCPUs (AMD EPYC, Intel Xeon).", "r²SCAN optical spectrum in VASP, 4 runs (96 to 101 atoms): 361 to 747 s each on 16 vCPUs (AMD EPYC, Intel Xeon).", "r²SCAN response to a field in VASP, with no result: 118 s on 16 vCPUs (AMD EPYC)."]}